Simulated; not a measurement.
{"formula": "W2CrMn3", "space_group": "R-3m", "property": "magnetic ordering temperature, exchange couplings and magnons", "method": {"name": "r²SCAN linear response, with a classical Monte Carlo", "program": "The DFT code and UppASD 6.0.2"}, "notes": ["The spins are turned slightly, with all the electrons free to relax, and the energy is mapped on E = −Σ J e·e over pairs of unit vectors, so a positive J favours parallel spins.", "The model leaves out anisotropy, which can hold a collinear order against a small gain.", "The Curie–Weiss temperature is much rougher than an ordering temperature, and can have the wrong sign where couplings compete.", "A coupling's neighbours are the number of such pairs that an atom of its first site has, on average.", "The values leave out spin–orbit coupling.", "The remaining notes are on the crystal's structure and ground state.", "r²SCAN puts the magnetic metals Cr, Fe and Co too low in energy beside many of their compounds, so one that has been made can seem unstable, most of all where that element is among its competing phases.", "r²SCAN can give a metal moments that are too large, or that the real one lacks, and can choose the wrong order."], "caution": "Some of these results are doubtful; see the notes after them.", "values": {"curie_temperature_K": null, "mean_field_temperature_K": null, "curie_weiss_temperature_K": -1430, "model_keeps_the_order": false, "magnon_bandwidth_meV": null, "mean_spins_with_what_they_induce_μB": {"Cr": 1.46, "Mn": 2.16}, "chief_couplings": [{"pair": "Cr–Mn", "distance_Å": 2.37, "neighbours": 6, "spins": "opposed", "J_meV": -72.5}, {"pair": "Cr–Mn", "distance_Å": 4.18, "neighbours": 12, "spins": "opposed", "J_meV": -6.3}, {"pair": "Mn–Mn", "distance_Å": 2.43, "neighbours": 4, "spins": "parallel", "J_meV": -45.3}, {"pair": "Mn–Mn", "distance_Å": 4.06, "neighbours": 4, "spins": "parallel", "J_meV": -0.21}, {"pair": "Mn–Mn", "distance_Å": 4.74, "neighbours": 2, "spins": "parallel", "J_meV": -9.3}, {"pair": "Mn–Mn", "distance_Å": 4.74, "neighbours": 4, "spins": "parallel", "J_meV": 3.2}, {"pair": "Mn–Mn", "distance_Å": 4.86, "neighbours": 4, "spins": "parallel", "J_meV": 31.9}, {"pair": "Mn–Mn", "distance_Å": 4.86, "neighbours": 2, "spins": "parallel", "J_meV": -23.4}, {"pair": "Mn–Mn", "distance_Å": 5.32, "neighbours": 8, "spins": "parallel", "J_meV": -4.7}, {"pair": "Mn–Mn", "distance_Å": 6.79, "neighbours": 2, "spins": "parallel", "J_meV": -9.7}, {"pair": "Mn–Mn", "distance_Å": 6.79, "neighbours": 4, "spins": "parallel", "J_meV": -4.4}]}, "structure": {"cell": {"a": 4.865, "c": 11.439}, "sites": [["W", "6c", 0, 0, 0.3761], ["Cr", "3a", 0, 0, 0], ["Mn", "9d", 0.5, 0, 0.5]], "relaxed_in": "r²SCAN", "starting_structure": "a calculated one from the Alexandria database"}, "ground_state": {"method": "r²SCAN", "program": "dft", "energy_above_hull_meV_per_atom": 158, "magnetic_order": "ferrimagnetic"}, "notes_on_the_results": {"notes": ["In this calculation it is a metal.", "All of one atom's couplings add up to: Cr +482, Mn +1.45 meV. In such a sum each counts as positive where it favours this order. The model fades them out between 12 and 24 Å, and each sum is of the faded ones, though the chief couplings are given whole. In the model, parallel spins lie 268 meV per spin above this order, with the structure held.", "Cooled in UppASD, the model ends in a spiral or canted state, 79 meV per spin below this order. That gain is 56.6% of the cooled state's energy. In that state the Cr–Mn pairs at 2.37 Å that are opposed in this order have a mean cosine of −0.35, and the Mn–Mn pairs at 2.43 Å that are parallel in this order have a mean cosine of −0.31.", "In a classical Monte Carlo (UppASD) the cooled state orders at 954 K, against 1270 K in mean field. Since that state isn't the collinear order that was calculated, neither of its temperatures is given as a value. Couplings from small turns may not hold so far from the calculated order, so they suggest only that turning some spins would lower it. In a ferrimagnet the Curie–Weiss temperature describes only the susceptibility far above the transition, and says little about the transition itself.", "The response is on a k-mesh of 1,331 points, with a smearing of 0.1 eV.", "A metal's distant couplings converge slowly. In our test on 142 metals of up to 16 atoms, by the force theorem, a k-mesh 1.5 times as fine, with the couplings faded out by 36 Å, changed the mean-field temperature by a median 1%. It changed those stiffnesses and magnon speeds that we would give as values by a median 3%, and one in ten by over 14%, and it reversed the order's stability against small turns in 9 of the metals."]}, "run_times": {"this_property": ["r²SCAN single point (6 atoms, 6×6×6 k-mesh, spin-polarised, light settings): 8 s on 4 vCPUs (AMD EPYC).", "r²SCAN single point with exchange couplings (6 atoms, 11×11×11 k-mesh, spin-polarised): 24 min on 4 vCPUs (Intel Xeon).", "UppASD, classical Heisenberg Monte Carlo temperature scan with the model's ground state (4 spins and 5,906 couplings per cell, supercells of some thousands of spins): 14 min on 4 vCPUs (AMD EPYC).", "Together these used 2.6 vCPU-hours."]}}